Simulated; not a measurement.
{"formula": "BiSe2", "space_group": "P1", "property": "spin–orbit splittings at the band edges", "method": {"name": "r²SCAN with spin–orbit coupling", "program": "dft", "known_error": "In our tests on 11 semiconductors with no atom heavier than tellurium, r²SCAN's split-off energies were typically 5% under the measured ones (in Carrier and Wei, arXiv:cond-mat/0403409), while its gaps are usually too narrow, and its spin splittings have had only one test against measurement (Sakano et al., arXiv:1205.3005)."}, "notes": ["The bands, and so the gap, were made self-consistent with spin–orbit coupling, with no atom moved.", "Coordinates of k are in the reciprocal axes of the conventional cell.", "The remaining notes are on the crystal's structure and ground state.", "Without spin–orbit coupling, the gap in r²SCAN+rVV10 of a compound of Pb, Bi or Po can be far wider than the real one, as it is in PbTe and Bi₂Te₃.", "With spin–orbit coupling a gap in r²SCAN+rVV10 is usually too narrow, so it needn't be nearer the real one than the gap without."], "caution": "Some of these results are doubtful; see the notes after them.", "structure": {"cell": {"a": 4.104, "b": 5.724, "c": 8.148, "alpha": 107.3, "beta": 90.48, "gamma": 89.92}, "sites": [["Bi", "1a", 0, 0, 0], ["Bi", "1a", 0.0078, 0.274, 0.5758], ["Se", "1a", 0.0612, 0.4965, 0.9145], ["Se", "1a", 0.5008, 0.9578, 0.6961], ["Se", "1a", 0.5038, 0.0323, 0.2367], ["Se", "1a", 0.5047, 0.5655, 0.4781]], "relaxed_in": "r²SCAN+rVV10", "starting_structure": "a calculated one from the Alexandria database"}, "values": {"r²SCAN_gap_without_the_coupling_eV": 1.09, "r²SCAN_gap_with_the_coupling_eV": 0.5, "valence_top_at": "near k = (0.28, 0.47, −0.02)", "conduction_bottom_at": "near k = (0.01, 0.22, 0.16)", "valence_spin_splitting_meV": 83, "conduction_spin_splitting_meV": 650}, "ground_state": {"method": "r²SCAN+rVV10", "program": "dft", "energy_above_hull_meV_per_atom": 104, "magnetic_order": "none"}, "notes_on_the_results": {"notes": ["In so narrow a gap the coupling may have inverted the bands, which this calculation doesn't check.", "Without the coupling, neither edge is a threefold level that lies clear of the other bands, so no split-off energy is given.", "Spins at the valence edge: the band's two branches lie 83 meV apart, with their spins roughly along [0 1 −3]. The edge is a valley away from the k-points at which time reversal makes them meet, so it has no linear coefficient. Of such points the band comes nearest to the edge at the zone-boundary point k = (0, 0.5, 0), 201 meV lower, near which its branches part by 2αk, with α of 1.35 eV Å roughly along [1 −1 0] and 0.16 across it.", "Spins at the conduction edge: the band's two branches lie 651 meV apart, with their spins roughly along [1 0 0]. The edge is a valley away from the k-points at which time reversal makes them meet, so it has no linear coefficient. Of such points the band comes nearest to the edge at the zone-boundary point k = (0.5, 0.5, −0.5), 330 meV higher, near which its branches part by 2αk, with α of 1.50 eV Å along [1 −1 3], 0.53 roughly along [1 0 0], and 0.27 at right angles to both.", "The remaining notes are on the crystal's structure and ground state.", "Another structure of this formula, one from the Materials Project in space group C2/m, lies 88 meV per atom below the crystal."]}, "run_times": {"this_property": ["r²SCAN single point, 2 runs (6 atoms): 11 s (60 k-points) and 22 s (224 k-points) on 4 vCPUs (AMD EPYC).", "r²SCAN single point with band energies (6 atoms, 60 k-points, bands at 196 k-points): 9 s on 16 vCPUs (AMD EPYC).", "r²SCAN single point with band energies, 3 runs (6 atoms, 60 k-points): from 11 s (bands at 15 k-points) to 15 s (bands at 61 k-points) on 4 vCPUs (AMD EPYC), summing to 38 s.", "r²SCAN+SOC single point with band energies (6 atoms, 60 k-points, with a search for the band edges over many further k-points): 25 s on 16 vCPUs (AMD EPYC).", "Together these used 14 vCPU-minutes."]}}